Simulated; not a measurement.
{"what": "Modifying a surface, as before an etch: added HCl, on bare monoclinic ZrO₂(-111)", "coverage": "14 HCl molecules in the cell, which is 10.5 per nm², or 14/3 for each (1×1) cell of the unreconstructed face", "series": "The coverage changes, through 1, 2, 4, 7, 9 and 14 in the cell.", "method": "Plane-wave PAW DFT in our DFT code, with a smooth cutoff centred on 570 eV, a Γ-centred 2×2 mesh, a dipole correction, and Gaussian smearing of 0.02 eV, extrapolated to zero. Slabs and gases were relaxed in r²SCAN+rVV10. RPBE, rev-vdW-DF2 and HSE06 are single points on the r²SCAN+rVV10 structures and lattice, and of those only rev-vdW-DF2 has dispersion. The cell keeps the untreated lattice, so a modified layer can be strained. Energies have no zero-point, thermal or spin–orbit terms, and none is a barrier. Each slab's energy had a search for lower electronic states, spin-polarised ones included (a lighter one in HSE06). Each gas is the lowest of a few shapes, in each functional's own lowest spin, which needn't be the measured ground state.", "starting_surface": "Zr₃₆O₇₂, over 133.1 Å². The slab was cut from the bulk crystal, with 3 trilayers, of which the lowest is held. Its back is bare and relaxed.", "search": "Basin hopping with short anneals, on the learned potentials PET-MAD-XS and PET-MAD-S (1.6), which have no spin, tried 10,773 structures, with the added atoms on the surface, in its bonds and beneath it. From the lowest, 400 more were tried on another learned potential. The lowest structures on like materials, with other added elements and at a lower coverage (with whole molecules added) were also tried here, first on a learned potential. The structure shown was missed by this coverage's own search, and made from the lowest on a material with other elements of the same groups. The surface's own atoms could move, but none was added or lost. A structure didn't count if a molecule had come off (but for a hydride that hydrogen bonds hold), if two like added atoms had bonded, if one lay among the held atoms, or if it stood over 6 Å above the starting top. DFT calculated 24 of them and relaxed 17, with PET-MAD-S choosing the optimiser's steps. The lowest in this cell needn't be the real surface's form, nor one that it can reach.", "known_errors": "This surface's values haven't been checked against measurements. On elemental metals, r²SCAN+rVV10 overbound 14 measured adatoms by a mean 12% of their bonds (0.41 eV), and RPBE erred by 5%. Against nine measured enthalpies of reactions among main-group gases, the bare electronic energies were off by a mean 2% (0.16 eV) in r²SCAN+rVV10, 8% in RPBE, 5% in rev-vdW-DF2 and 2% in HSE06. Against four of tungsten's fluorides, which also lack spin–orbit coupling, r²SCAN+rVV10 overbound by a mean 7% (0.9 eV). Removal energies haven't been checked against measurements, and aren't etch rates. They can jump by several eV between coverages, with how well the hole heals. Of about 1,600 whose remaining atoms another calculation also reached, a fifth were over 10% lower with the rest in its lowest known form. RPBE's removal energies can be far below the others'. In one test each on Si, TiN and HfO₂, relaxing the slabs in RPBE at its own volume raised them by 1, 5 and 19% (up to 0.65 eV), which closed under a fifth of that difference. A second search, twice as hard and from another seed, ended over 0.05 eV a cell above or below the first in 3 of 78 plain overlayers, and in 33 of 76 rebuilt layers. Those 33 differed by a median 3% of the mean reaction energy (0.04 eV), and four by over 10%. On the same structures and one k-point, VASP differed from our DFT code by a mean 0.7% in both 173 reaction energies (0.01 eV) and 100 removal energies (0.03 eV). Lower structures can still have been missed. A rebuilt layer's shift of levels depends on the structure that its search ended in, which all the methods share. In 76 such layers a second search moved it by a mean 22% (0.24 eV) in r²SCAN+rVV10, and by up to 2 eV, with a change of sign. It moved 78 plain overlayers' shifts by a mean 4%, and seven of those by 0.05 to 0.5 eV.", "lowest_structure_in_r²SCAN+rVV10": "Back bonds broken in the cell: 11. Added atoms that lie beneath a neighbour, other than H on N, O or a halogen: 2. Atoms other than H, N, O, S and halogens that lie over 1.2 Å from the starting places that they best match: 1 Zr (up to 5.5 Å; 1 lifted by over 1.5 Å, and at most 4.8). Still whole: 1 of the 14 HCl. New bonds among the surface's own atoms: 2 Zr–O. Formed, and still on the surface: 2 H₂O (2 bonded to an atom of the surface) and 1 H₃O⁺.", "reaction_energies_eV (negative is downhill)": [{"reaction": "HCl(g) → HCl(surface, split or whole)", "mean_from_the_starting_surface": {"r²SCAN+rVV10": -1.09, "RPBE": -0.47, "rev-vdW-DF2": -0.95, "HSE06": -0.84}, "methods_on_its_sign": "they agree", "mean_from_9_to_14_in_the_cell": {"r²SCAN+rVV10": -0.34, "RPBE": -0.14, "rev-vdW-DF2": -0.31, "HSE06": -0.18}}], "taking_off_an_atom": {"about": "The energy to take one atom of the surface into the gas, alone or with ligands from within 5 Å. PET-MAD-S ranked up to 12 unlike atoms that have enough within that reach, mostly with only their own and the nearest others, and DFT relaxed what the easiest of those left behind. That had no further search, so each value is an upper bound on its reaction's energy in this cell. A lone atom was taken from a modified site. Bonds and moves are net changes, since a like atom can drop into the hole. Only these products were tried.", "from_this_surface": [{"leaves_as": "ZrCl₄(g)", "its_unpaired_electrons_in_r²SCAN+rVV10": 0, "energy_eV": {"r²SCAN+rVV10": 1.55, "RPBE": -0.05, "rev-vdW-DF2": 1.29, "HSE06": 0.74}, "methods_on_the_sign": "they disagree, though the two with dispersion agree", "bonds_cut": {"Zr–Cl": 2}, "net_bonds_gained_by_the_rest": {"Cl–H": 1, "O–H": -1}, "its_ligands": "It had 4 of its 4 ligands already.", "atoms_tried": 1, "largest_move_of_the_rest_Å": 1.52}, {"leaves_as": "H₂O(g)", "its_unpaired_electrons_in_r²SCAN+rVV10": 0, "energy_eV": {"r²SCAN+rVV10": 0.85, "RPBE": 0.47, "rev-vdW-DF2": 0.78, "HSE06": 0.62}, "methods_on_the_sign": "they agree", "bonds_cut": {"Zr–O": 1, "O–H": 1, "Cl–H": 1}, "net_bonds_gained_by_the_rest": {"Zr–Cl": 2, "Cl–H": 1}, "its_ligands": "It had 2 of its 2 ligands, but by the net change it left 1 of those behind, and took 1 from other atoms.", "atoms_tried": 3, "largest_move_of_the_rest_Å": 2.26}]}, "the_modified_layer": {"about": "All in r²SCAN+rVV10, as means over each group. For the surface's own atoms, two numbers are the values before and after the modification. Bonds are judged by distance. A back bond joins two of the starting surface's atoms, other than H and terminal groups, and counts as broken once it's 25% longer or another atom has gone into it. ICOHP (more negative for a stronger covalent bond, and not a bond energy) and the bond order ICOBI come from our DFT code's own, still provisional projection, and compare only between bonds of the same elements. Bader's charges are left out where their basins are in doubt. Löwdin's depend on the projection, and show only trends.", "added_atoms": [{"atoms": "9 Cl, bonded to 1 Zr", "height_over_those_Å": 1.59, "Bader_charge_e": -0.65, "Löwdin_charge_e": -0.36, "Cl–Zr": {"length_Å": 2.474, "range_Å": [2.33, 2.6], "ICOHP_eV": -4.23, "ICOBI": 0.75}}, {"atoms": "2 Cl, bonded to 2 Zr", "height_over_those_Å": 1.87, "Bader_charge_e": -0.66, "Löwdin_charge_e": -0.27, "Cl–Zr": {"length_Å": 2.576, "range_Å": [2.48, 2.72], "ICOHP_eV": -3.24, "ICOBI": 0.51}}, {"atoms": "1 Cl, bonded to 1 H", "height_over_those_Å": -0.33, "Bader_charge_e": -0.36, "Löwdin_charge_e": -0.2, "Cl–H": {"length_Å": 1.303, "ICOHP_eV": -7.57, "ICOBI": 0.86}}, {"atoms": "1 Cl, bonded to 1 Zr, with at least one of those over 0.6 Å above it", "height_over_those_Å": -1.5, "Bader_charge_e": -0.7, "Löwdin_charge_e": -0.42, "Cl–Zr": {"length_Å": 2.604, "ICOHP_eV": -2.98, "ICOBI": 0.48}}, {"atoms": "1 Cl, bonded to 2 Zr, with at least one of those over 0.6 Å above it", "height_over_those_Å": 0.04, "Bader_charge_e": -0.71, "Löwdin_charge_e": -0.38, "Cl–Zr": {"length_Å": 2.641, "range_Å": [2.58, 2.7], "ICOHP_eV": -2.83, "ICOBI": 0.42}}, {"atoms": "13 H, bonded to 1 O", "height_over_those_Å": 0.43, "Bader_charge_e": 0.64, "Löwdin_charge_e": 0.4, "H–O": {"length_Å": 0.987, "range_Å": [0.97, 1.03], "ICOHP_eV": -8.8, "ICOBI": 0.7}}, {"atoms": "1 H, bonded to 1 Cl", "height_over_those_Å": 0.33, "Bader_charge_e": 0.35, "Löwdin_charge_e": 0.26, "H–Cl": {"length_Å": 1.303, "ICOHP_eV": -7.57, "ICOBI": 0.86}}], "lowest_and_highest_added_atom_over_the_starting_top_Å": [-2.03, 5.83], "mean_distance_to_the_nearest_like_added_atom_Å": {"H": 2.14, "Cl": 3.41}, "the_surface's_atoms": [{"atoms": "6 O, bonded to 1 H of the added atoms", "rise_Å": 0.02, "Bader_charge_e": [-1.33, -1.31], "change_of_Löwdin_charge_e": 0.06, "back_bonds_an_atom": {"before": 3.0, "kept": 2.3, "broken": 0.7}, "kept_back_bonds": {"to": "Zr", "length_Å": [2.146, 2.173], "ICOHP_eV": [-4.36, -3.76], "ICOBI": [0.601, 0.47]}}, {"atoms": "2 O, bonded to 2 H of the added atoms", "rise_Å": 0.81, "Bader_charge_e": [-1.21, -1.27], "change_of_Löwdin_charge_e": 0.03, "back_bonds_an_atom": {"before": 2.0, "kept": 0.0, "broken": 2.0, "new": {"Zr": 1.0}}}, {"atoms": "1 lifted O, bonded to 3 H of the added atoms", "rise_Å": 3.27, "Bader_charge_e": [-1.22, -1.2], "change_of_Löwdin_charge_e": 0.17, "back_bonds_an_atom": {"before": 2.0, "kept": 0.0, "broken": 2.0}}, {"atoms": "8 Zr, bonded to 1 Cl of the added atoms", "rise_Å": -0.04, "Bader_charge_e": [2.65, 2.66], "change_of_Löwdin_charge_e": -0.06, "back_bonds_an_atom": {"before": 6.4, "kept": 5.9, "broken": 0.5}, "kept_back_bonds": {"to": "O", "length_Å": [2.175, 2.149], "ICOHP_eV": [-3.97, -4.1], "ICOBI": [0.533, 0.528]}}, {"atoms": "1 Zr, bonded to 2 Cl of the added atoms", "rise_Å": 0.12, "Bader_charge_e": [2.65, 2.64], "change_of_Löwdin_charge_e": -0.11, "back_bonds_an_atom": {"before": 6.0, "kept": 5.0, "broken": 1.0}, "kept_back_bonds": {"to": "O", "length_Å": [2.188, 2.156], "ICOHP_eV": [-3.92, -4.04], "ICOBI": [0.531, 0.53]}}, {"atoms": "1 lifted Zr, bonded to 6 Cl of the added atoms", "rise_Å": 4.78, "Bader_charge_e": [2.65, 2.43], "change_of_Löwdin_charge_e": -0.41, "back_bonds_an_atom": {"before": 6.0, "kept": 0.0, "broken": 6.0}}], "broken_back_bonds_in_the_cell": 11, "held_by_hydrogen_bonds_alone": {"H₃O⁺": 1, "HCl": 1}}, "levels_eV": {"about": "The edges are the highest filled and lowest empty levels on the mesh, from the vacuum over the top face. The whole slab's are often states of its untreated back, so the upper half's take only levels with a third or more of their weight above about the starting slab's middle, and can jump by 1 eV or more as a level crosses that share. They are a thin slab's, which may be surface states, and aren't the bulk's ionisation energy or electron affinity.", "edges": {"r²SCAN+rVV10": {"before": {"whole_slab": [-6.85, -2.73], "upper_half": [-6.86, -2.73]}, "after": {"whole_slab": [-8.31, -4.97], "upper_half": [-8.31, -4.97]}}, "HSE06": {"before": {"whole_slab": [-7.54, -2.34], "upper_half": [-7.55, -2.34]}, "after": {"whole_slab": [-8.92, -4.66], "upper_half": [-8.92, -4.66]}}}, "rise_of_the_vacuum_level_over_the_held_atoms'_potential": {"r²SCAN+rVV10": 2.1, "RPBE": 2.1, "rev-vdW-DF2": 1.92, "HSE06": 2.2}}, "other_structures": {"others_that_r²SCAN+rVV10_relaxed_to_within_0.01_to_0.2_eV_a_cell": 0, "some_with_other_sites_or_bonds (which needn't be the next lowest)": [{"r²SCAN+rVV10_energy_above_this_one_eV_a_cell": 0.7, "added_atoms": "11 H bonded to 1 O; 6 Cl bonded to 1 Zr; 4 Cl bonded to 2 Zr; 3 H bonded to 1 Cl; 2 Cl bonded to 1 H; 1 Cl bonded to 1 H and 1 Zr; 1 Cl held by hydrogen bonds alone. Broken bonds of the surface's own: 6."}, {"r²SCAN+rVV10_energy_above_this_one_eV_a_cell": 1.14, "added_atoms": "7 Cl bonded to 1 Zr; 7 H bonded to 1 Cl; 7 H bonded to 1 O; 5 Cl bonded to 1 H; 2 Cl bonded to 1 H and 1 Zr. Broken bonds of the surface's own: 0."}]}, "structure": {"about": "Relaxed in r²SCAN+rVV10, in Cartesian Å, and without its 45 deepest atoms.", "cell": [[11.97, 0.0, 0.0], [-4.981, 11.115, 0.0], [0.0, 0.0, 28.0]], "added": ["Cl 3.95 1.44 16.63", "Cl 5.08 4.73 15.52", "Cl 6.76 1.79 14.47", "Cl 2.06 3.42 14.34", "H 1.07 1.78 14.18", "H 8.39 3.39 13.86", "H 1.69 0.40 13.70", "Cl 9.49 4.01 13.53", "H 0.10 0.62 13.44", "Cl 3.70 0.63 13.19", "Cl 4.22 7.27 12.45", "H 7.11 1.92 12.33", "Cl 5.20 11.06 12.31", "Cl 5.02 3.65 12.26", "Cl -0.79 6.95 12.23", "H 2.64 5.98 12.13", "H 1.04 5.96 12.04", "H 8.58 1.44 12.02", "Cl -3.63 9.64 11.97", "H 9.49 5.44 11.44", "Cl 0.39 2.65 11.43", "H 3.75 9.24 11.42", "Cl 1.14 10.05 11.39", "Cl 7.00 6.36 11.38", "H 3.34 1.46 11.36", "H -1.11 9.43 10.78", "H 5.55 0.77 10.39", "H -0.46 10.30 8.77"], "others": ["Zr 4.43 2.63 14.69", "O 0.84 0.79 14.08", "O 7.81 1.90 11.63", "O 1.88 5.66 11.60", "O 3.16 1.93 10.50", "O 9.53 5.26 10.48", "O 3.85 9.19 10.45", "O -1.55 8.99 10.03", "Zr 5.00 7.30 10.03", "O 4.03 5.37 9.97", "O 9.72 1.71 9.94", "O 5.74 1.56 9.85", "Zr -1.24 3.52 9.76", "Zr 4.51 3.37 9.75", "Zr 5.22 10.79 9.73", "O 6.29 8.90 9.72", "Zr -1.09 6.98 9.72", "O 0.03 5.14 9.65", "O 0.18 0.21 9.56", "Zr -3.66 9.48 9.56", "O 0.87 7.56 9.49", "O 6.56 3.87 9.49", "Zr 7.70 2.07 9.44", "Zr 2.02 5.73 9.44", "Zr 2.06 9.20 9.23", "Zr 1.57 1.69 9.18", "Zr 7.76 5.48 9.16", "O -3.16 7.43 8.94", "O 8.08 0.04 8.91", "O 2.43 3.71 8.87", "O 3.27 7.45 8.72", "O -2.50 11.04 8.64", "O 8.95 3.73 8.61", "O 6.09 6.43 8.43", "O -0.16 2.70 8.34", "O 0.39 10.13 8.33", "O 4.55 2.95 7.67", "O 5.19 10.37 7.66", "O -1.13 6.62 7.65", "O 7.32 1.99 7.30", "O -4.01 9.35 7.29", "O 1.68 5.71 7.28", "O 2.41 9.31 7.09", "O 8.10 5.60 7.04", "O 1.83 1.87 7.04", "Zr -2.84 7.56 6.79", "Zr 8.47 0.14 6.78", "Zr 2.83 3.85 6.77", "O 4.09 5.45 6.60", "O -1.55 9.13 6.59", "O 9.75 1.74 6.58", "Zr -2.69 10.96 6.52", "Zr 2.96 7.29 6.50", "Zr 8.61 3.58 6.47", "Zr 6.04 6.02 6.31", "Zr -0.26 2.29 6.27", "O 4.92 7.88 6.26", "Zr 0.39 9.71 6.24", "O -1.39 4.16 6.24", "O 4.25 0.46 6.22", "Zr 5.53 2.07 6.09", "Zr 6.21 9.48 6.08", "Zr -0.12 5.78 6.07"]}, "run_times": ["r²SCAN+rVV10 relaxation of the starting surface in our DFT code, with other functionals' single points (108 atoms): 527 s on 16 vCPUs (AMD EPYC).", "r²SCAN+rVV10 relaxations of a gas in our DFT code, with other functionals' single points, 3 runs (2 to 5 atoms): 182 to 800 s each on 8 vCPUs (AMD EPYC).", "relaxations with the treatment undone, on the learned potential PET-MAD-S (1.6): 33 s on 16 vCPUs (AMD EPYC 9755).", "HSE06 single points in our DFT code, from r²SCAN+rVV10's states (108 atoms): 49 s on one H200.", "basin hopping on the learned potentials PET-MAD-XS and PET-MAD-S (1.6), 2 runs (136 atoms): 3,010 to 4,785 s each on 16 vCPUs (AMD EPYC, Intel Xeon).", "random changes to structures, with no calculation, 2 runs: 8 to 9 s each on 4 vCPUs (AMD EPYC, Intel Xeon).", "relaxations with a learned potential, and not DFT, 7 runs (136 atoms): 1 to 62 s each on one shared H100.", "r²SCAN+rVV10 relaxations of a coverage's candidates in our DFT code, with other functionals' single points, 3 runs (136 atoms): 1,301 to 4,367 s each on 16 vCPUs (AMD EPYC, AMD EPYC 9755).", "r²SCAN+rVV10 relaxations of the surfaces that products leave behind, in our DFT code, with other functionals' single points (131 atoms): 2,909 s on 16 vCPUs (AMD EPYC 9755).", "HSE06 single points in our DFT code, from r²SCAN+rVV10's states (136 atoms): 132 s on one H100."]}